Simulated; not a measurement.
{"formula": "W2FePt", "space_group": "I4/mmm", "property": "Bader charges", "method": {"name": "r²SCAN, with Bader's analysis of the density", "program": "our DFT code", "known_error": "In our tests on over 100 crystals, our DFT code's and VASP's mean charges of an element differed by 0.01 e in the median, and by about 0.3 e at most, in perchlorates, where our DFT code's match a calculation with all the electrons."}, "notes": ["A Bader charge is not an oxidation state: in a salt it's usually smaller, and in an alloy it also counts how the atoms share the space.", "Our own script averages the atoms' charges, and gives any maximum of the density on a bond between two like atoms of a non-metal or metalloid to those atoms.", "Electrons between the atoms, as in an electride, count as an atom's unless the density has a maximum there.", "The values leave out spin–orbit coupling.", "The remaining notes are on the crystal's structure and ground state.", "r²SCAN puts the magnetic metals Cr, Fe and Co too low in energy beside many of their compounds, so one that has been made can seem unstable, most of all where that element is among its competing phases.", "r²SCAN can give a metal moments that are too large, or that the real one lacks, and can choose the wrong order."], "structure": {"cell": {"a": 3.77, "c": 8.207}, "sites": [["W", "4d", 0, 0.5, 0.25], ["Fe", "2a", 0, 0, 0], ["Pt", "2b", 0, 0, 0.5]], "relaxed_in": "r²SCAN", "starting_structure": "a calculated one from the Alexandria database"}, "values": {"mean_charges_e": {"W": 0.51, "Fe": 0.29, "Pt": -1.3}, "mean_basin_volumes_Å3": {"W": 14.5, "Fe": 10.8, "Pt": 18.4}}, "ground_state": {"method": "r²SCAN", "program": "our DFT code", "energy_above_hull_meV_per_atom": 169, "magnetic_order": "antiferromagnetic"}, "run_times": {"this_property": ["Our DFT code, r²SCAN single point with Bader charges (8 atoms, 726 k-points, spin-polarised): 56 s on 4 vCPUs (Intel Xeon)."]}}